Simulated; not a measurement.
{"formula": "Li4InOsO6", "space_group": "C2", "property": "Mössbauer parameters", "of": {"nucleus": "189Os"}, "method": {"name": "r²SCAN", "program": "dft", "known_error": "These runs use the DFT code's usual PAW data, as the ground state did."}, "notes": ["The parameters are for atoms at rest. Velocities are for the γ ray of 36.2 keV. The coupling is eQVzz, for the ground level's tabulated quadrupole moment Q of +860 mb (Stone, IAEA, INDC(NDS)-0833, 2021).", "The hyperfine field rests on the calculated magnetic order, leaves out its orbital and dipolar parts, which can be as large, and isn't given as a value. It has hardly been tested at this nucleus, and may be several times off.", "The isomer shift is against a source of ¹⁸⁹Ir, from the density at the nucleus by a straight line that is fitted to the measured shifts of 5 sites. So few sites, none of them in an alloy, make the known error itself unsure, and three of them are complex ions, which we calculated in salts of our own choice. We haven't compared this nucleus's calculated couplings with measured ones.", "Spin–orbit coupling is left out, which can move the gradients at and beside In and Os. In our tests it moved some heavy elements' by next to nothing, and Bi's in Bi₂Se₃ by over half.", "The gradients are those of the magnetic state, whose order, uneven filling of the orbitals or slight distortion can give a site a gradient or an asymmetry that the structure's symmetry forbids.", "The gradient at Os depends on how its open d shell is filled, which spin–orbit coupling, left out here, can change. In our tests on four salts of Fe with nearly degenerate d orbitals, the splittings were mostly 1.6 to 3 times too large.", "The remaining notes are on the crystal's structure and ground state.", "With spin–orbit coupling a gap in r²SCAN is usually too narrow, so it needn't be nearer the real one than the gap without.", "The magnetic orders were compared without spin–orbit coupling, which is strong on Os, and can change which is lowest.", "r²SCAN can choose the wrong magnetic order, or give one to a crystal that really has none."], "caution": "The crystal's structure or ground state is in some doubt; see the notes after the results.", "values": {"sites": {"Os": {"isomer_shift_mm_per_s": -0.21, "quadrupole_coupling_mm_per_s": -1.52, "Vzz_1e21_V_per_m2": -2.14, "asymmetry": 0.35, "Vzz_axis": "towards a neighbouring O", "contact_hyperfine_field_T": null}}}, "structure": {"cell": {"a": 5.28, "b": 9.192, "c": 5.148, "beta": 109.55}, "sites": [["Li", "2a", 0, 0, 0], ["Li", "2a", 0, 0.3192, 0], ["Li", "2a", 0, 0.6333, 0], ["Li", "2b", 0, 0.1532, 0.5], ["In", "2b", 0, 0.8188, 0.5], ["Os", "2b", 0, 0.4862, 0.5], ["O", "4c", 0.232, 0.486, 0.2686], ["O", "4c", 0.2303, 0.3358, 0.7363], ["O", "4c", 0.2284, 0.6407, 0.7387]], "relaxed_in": "r²SCAN", "starting_structure": "a calculated one from the Open Quantum Materials Database"}, "ground_state": {"method": "r²SCAN", "program": "dft", "energy_above_hull_meV_per_atom": 21, "magnetic_order": "antiferromagnetic"}, "notes_on_the_results": {"notes": ["At Os the calculation gives a contact hyperfine field of size 101.8 T.", "By Löwdin's projections in the DFT code, Os's d orbitals hold 5.74 electrons, and dxy + dx²−y² − (dxz + dyz)/2 − dz² is 0.00, with z along the axis of Vzz. These counts move charge from anions to cations, so they compare only between sites with like neighbours, and to about 0.03 electron. A positive imbalance makes Vzz more positive, but uneven p orbitals, which aren't counted, often outweigh it.", "The remaining notes are on the crystal's structure and ground state.", "A non-collinear magnetic order, of which none was calculated, is likely to be lower.", "Without a U, the gap in r²SCAN of a compound with moments on an open d shell can be several times too narrow."]}, "run_times": {"this_property": ["r²SCAN single point with electric field gradients (24 atoms, 168 k-points, spin-polarised): 24 s on 16 vCPUs (Intel Xeon).", "r²SCAN single point (24 atoms, 168 k-points, spin-polarised): 59 s on 16 vCPUs (Intel Xeon).", "Together these used 22 vCPU-minutes."]}}